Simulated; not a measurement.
{"formula": "In0.108Al0.892P", "space_group": "F-43m", "property": "random alloy", "of": {"alloy": "In1-xAlxP", "x": 0.892}, "method": {"name": "r²SCAN+rVV10 on a special quasirandom cell of 130 atoms, at 0 K and without the entropy of mixing; the gap is HSE06's without spin–orbit coupling, self-consistent on one k-point, plus what a dense mesh adds in the end members, and with degenerate band edges averaged", "program": "The DFT code, and icet 4.0 for the arrangement", "known_error": "In our tests on 14 alloys of tetrahedral semiconductors, the gap (with spin–orbit coupling, where that was calculated) was on average 0.2 eV narrower than the measured one (mostly at low temperature); outside the nitrides the bowing was on average 0.1 eV off, and usually too small; and six alloys' interaction parameters lay on average 0.03 eV from those fitted to phase diagrams, usually above."}, "notes": ["The gap with spin–orbit coupling is HSE06's, less the 0.02 eV that the coupling takes from the end members' gaps in r²SCAN+rVV10, in proportion.", "The distances are means over each shared site's 4 nearest atoms.", "Our list of phases has no other structure of this formula, so none was compared."], "structure": {"cell": {"a": 5.511}, "sites": [[{"In": 0.108, "Al": 0.892}, "4a", 0, 0, 0], ["P", "4c", 0.25, 0.25, 0.25]], "relaxed_in": "r²SCAN+rVV10", "starting_structure": "one between the relaxed InP and AlP, both begun in the structure of InP, which is a measured one from the Crystallography Open Database"}, "values": {"band_gap_eV": 2.28, "band_gap_with_spin_orbit_eV": 2.26, "gap_type": "indirect", "valence_top_at": "Γ", "conduction_bottom_at": "X", "bowing_at_this_x_eV": 0.1, "end_members_gaps_in_this_structure_eV": {"InP": 1.42, "AlP": 2.28}, "mixing_energy_meV_per_atom": 4.1, "interaction_parameter_eV_per_shared_site": 0.085, "formation_energy_eV_per_atom": -0.684, "density_g_per_cm3": 2.68, "volume_Å3_per_atom": 20.92, "volume_above_vegards_law_percent": -0.2, "mean_nearest_neighbour_distances_Å": {"In–P": 2.52, "Al–P": 2.37}}, "ground_state": {"method": "r²SCAN+rVV10", "program": "dft", "energy_above_hull_meV_per_atom": 4}, "notes_on_the_results": {"notes": ["The bowing is of the gap from Γ to X, which is 2.38 eV in InP and 2.28 in AlP.", "The structure is the supercell's average, in InP's symmetry, and the atoms lie up to 0.18 Å from its sites. A learned potential took the relaxation's first steps, and DFT finished it.", "The formation energy is relative to fcc Al, fcc In and black P (measured enthalpies start from red P or else from white P, which lies higher)."]}, "run_times": {"this_property": ["r²SCAN+rVV10 single point, 6 runs (2 atoms): from 2 s (9×9×9 k-mesh) to 16 s (520 k-points) on 4 vCPUs, summing to 38 s.", "r²SCAN+rVV10 relaxation, 2 runs (2 atoms, 6×6×6 k-mesh, 4 steps): 4 to 5 s each on 4 vCPUs.", "r²SCAN+rVV10 relaxation (130 atoms, 2×2×2 k-mesh, 3 steps): 5.5 min on 16 vCPUs (AMD EPYC).", "r²SCAN+rVV10 single point with band energies, 8 runs (2 atoms): from 2 s (6×6×6 k-mesh, bands at 45 k-points) to 10 s (65 k-points, bands at 5 k-points) on 4 vCPUs, summing to 31 s.", "r²SCAN+rVV10 single point with band energies (130 atoms, 1 k-point, bands at 8 k-points): 3.8 min on 16 vCPUs (AMD EPYC).", "The learned potential PET-MAD, first guess at the structure, which DFT may not use (2 atoms): 13 s on 4 vCPUs (AMD EPYC).", "The learned potential PET-MAD, relaxations of the shaken end members, with the choice of their supercell (130 atoms): 2.2 min on 4 vCPUs (AMD EPYC).", "HSE06 single point with band energies, 4 runs (2 atoms, bands at 5 k-points): from 6 s (6×6×6 k-mesh) to 23 s (65 k-points) on 16 vCPUs, summing to 62 s.", "icet and the learned potential PET-MAD, search for a special quasirandom structure, and its relaxation to start DFT from (130 atoms): 72 s on 4 vCPUs (AMD EPYC).", "r²SCAN+rVV10+SOC single point with band energies, 2 runs (2 atoms, 65 k-points, bands at 5 k-points): 14 to 19 s each on 4 vCPUs (Intel Xeon).", "HSE06 single point with unfolded bands (130 atoms, 1 k-point, bands at 3 k-points): 22 min on 16 vCPUs (AMD EPYC).", "Together these used 8.9 vCPU-hours.", "Its runs, timed or not, include those on its pure end members."]}}